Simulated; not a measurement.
{"material": "Ag(001) on TaN-ended TaN(11−21) (ε-TaN structure)", "family": "metal films on conducting carbides and nitrides", "design": {"metal": "Ag(001)", "substrate": "epsilon-TaN(11-21):TaN"}, "interface": "Ag(001) on TaN-ended TaN(11−21) (ε-TaN structure)", "metal_structure": "fcc", "model": "A clean film on a clean face, at 0 K. It is strained to a common cell with at least six of its atoms to a layer, and never to a smaller one or a multiple of that, even where the two lattices match, so it usually meets the face at many different sites. The work of adhesion is the work to part them, or twice the metal's surface energy if that is less. The contact angle follows from it by the Young–Dupré equation.", "method": "r²SCAN+rVV10 with PAW at 450 eV, in the DFT code. The learned potential PET-MAD searched for the face's reconstruction and the film's placing, and DFT relaxed the lowest that it found, with the ceramic's lower half held and the film's outer layers rigid. There is no dipole correction. Each material's crystal and surface energy, and an insulator's band edges, were calculated once beforehand, and aren't among this design's timed runs.", "check_against_measurements": {"summary": "The work of adhesion was compared with published wetting, mostly read at second hand (Samsonov 1980, Xiao 1996, Nicholas 1998, Frage 2002, and others). Nearly all is of liquid drops, whose works were divided by 0.78, the median ratio of the liquids' measured tensions to the calculated surface energies. Only six pairs on these crystals were scored, too few for a verdict. Changes between Ag, Cu, Co and Ni on TiN were 0.89 J/m² off, against 1.68 for predicting none. The one change of substrate was 2.7 J/m² off, against a single doubtful angle for Co on ZrN, so the least change is supported only for a change of metal. On TiN and TiC, Ag, Cu, Co and Sn came out 0.5 to 1.2 J/m² too high. Pairs that reacted in the laboratory or were disputed were left out, though some are allowed here, such as Co on TiC. The angle was not scored, and the height is unchecked. Those six are all on the rock salt structure. Two that were found later, Cu on Mo₂C and Ag on Ti₂SnC, were missed by 0.1 and 0.2 J/m². The second was calculated to wet fully, so its value is just twice silver's surface energy. The other structures are unchecked, as are films of Sb, Bi and compounds.", "properties": {"work of adhesion": {"bar": "missed, with an error in a change of 1.30 J/m² where at most 0.45 was allowed, on 4 independent changes where 8 were needed", "least_change_taken_as_resolved": "1.5 J/m²"}}}, "known_limit": "The work to part is the strained film's, while the metal's surface energy is the unstrained one. The contact angle, the cap on the work of adhesion and any interface energy therefore mix the two, and may be biased where the strain changes the film's area by over 5%, as it does in this cell. The size of that bias wasn't calculated.", "warnings": ["This face's ending names its highest atoms, or an ionic crystal's highest cation, which needn't make up its whole outer plane."], "work_of_adhesion_J_per_m2": 2.02, "work_to_part_J_per_m2": 2.02, "work_to_part_before_sides_relax_J_per_m2": 2.3, "work_to_part_by_PET_MAD_J_per_m2": 1.5, "given_back_as_sides_relax_J_per_m2": {"film": 0.12, "ceramic": 0.16}, "contact_angle_degrees": 56, "metal_surface_energy_J_per_m2": 1.29, "ceramic_surface_energy_mean_of_both_faces_J_per_m2": 3.29, "first_layer_above_highest_ceramic_atom_angstrom": 2.17, "first_layer_to_nearest_ceramic_atom": {"Ag–Ta": {"least_angstrom": 2.67, "mean_angstrom": 2.9, "film_atoms": 12, "film_atoms_near_the_least": 8, "near_means_within_angstrom": 0.35}, "Ag–N": {"least_angstrom": 2.4, "mean_angstrom": 2.85, "film_atoms": 12, "film_atoms_near_the_least": 6, "near_means_within_angstrom": 0.35}}, "in_the_top_angstrom_of_a_cell_of_the_bare_face": "3 N and 3 Ta", "area_angstrom2": 105.0, "film_principal_strains": [0.0403, 0.0129], "angle_as_laid_between_film_shortest_in_plane_bond_and_face_shortest_repeat_degrees": 0.0, "k_mesh": [4, 2, 1], "crystals": ["TaN is indexed in P-62m, with a = 5.189 Å, c = 2.904 Å, as DFT relaxed it. It started from the Crystallography Open Database's entry 2106407, which PET-MAD relaxed first."], "structure_relaxed_by_PET_MAD": {"cell_angstrom": [[5.946, 0.0, 0.0], [-2.537, 17.658, 0.0], [0.0, 0.0, 28.291]], "elements": ["Ta", "Ta", "Ta", "N", "N", "N", "N", "N", "N", "N", "N", "N", "Ta", "Ta", "Ta", "Ta", "Ta", "Ta", "Ta", "Ta", "Ta", "N", "N", "N", "N", "N", "N", "N", "N", "N", "Ta", "Ta", "Ta", "Ta", "Ta", "Ta", "Ta", "Ta", "Ta", "N", "N", "N", "N", "N", "N", "N", "N", "N", "Ta", "Ta", "Ta", "Ta", "Ta", "Ta", "Ta", "Ta", "Ta", "N", "N", "N", "N", "N", "N", "N", "N", "N", "Ta", "Ta", "Ta", "Ta", "Ta", "Ta", "Ta", "Ta", "Ta", "N", "N", "N", "N", "N", "N", "N", "N", "N", "Ta", "Ta", "Ta", "Ta", "Ta", "Ta", "Ag", "Ag", "Ag", "Ag", "Ag", "Ag", "Ag", "Ag", "Ag", "Ag", "Ag", "Ag", "Ag", "Ag", "Ag", "Ag", "Ag", "Ag", "Ag", "Ag", "Ag", "Ag", "Ag", "Ag", "Ag", "Ag", "Ag", "Ag", "Ag", "Ag", "Ag", "Ag", "Ag", "Ag", "Ag", "Ag", "Ag", "Ag", "Ag", "Ag", "Ag", "Ag", "Ag", "Ag", "Ag", "Ag", "Ag", "Ag"], "positions_angstrom": [[4.178, 4.462, 6.257], [3.333, 10.348, 6.257], [2.487, 16.235, 6.257], [1.261, 1.68, 6.33], [0.416, 7.566, 6.33], [-0.43, 13.452, 6.33], [4.218, 2.735, 5.5], [3.372, 8.621, 5.5], [2.526, 14.507, 5.5], [3.668, 0.062, 6.574], [2.823, 5.948, 6.574], [1.977, 11.834, 6.574], [5.208, 1.657, 6.729], [4.363, 7.543, 6.729], [3.517, 13.429, 6.729], [0.792, 5.702, 6.825], [-0.053, 11.588, 6.825], [-0.899, 17.474, 6.825], [2.24, 2.652, 7.735], [1.394, 8.538, 7.735], [0.549, 14.424, 7.735], [5.058, 5.81, 8.11], [4.213, 11.696, 8.11], [3.367, 17.582, 8.11], [4.017, 1.968, 8.535], [3.172, 7.854, 8.535], [2.326, 13.741, 8.535], [1.384, 4.321, 8.486], [0.539, 10.207, 8.486], [-0.307, 16.093, 8.486], [5.268, 3.783, 8.735], [4.422, 9.669, 8.735], [3.577, 15.555, 8.735], [3.004, 5.746, 8.731], [2.158, 11.632, 8.731], [1.313, 17.519, 8.731], [0.846, 0.976, 9.685], [0.0, 6.862, 9.685], [-0.846, 12.748, 9.685], [3.66, 4.237, 10.155], [2.815, 10.112, 10.143], [1.979, 16.009, 10.165], [2.599, 0.352, 10.442], [1.76, 6.244, 10.452], [0.921, 12.133, 10.452], [-0.019, 2.618, 10.452], [-0.854, 8.504, 10.456], [-1.696, 14.386, 10.455], [1.573, 4.084, 10.665], [0.74, 9.968, 10.661], [-0.107, 15.85, 10.663], [3.803, 2.144, 10.663], [2.977, 8.021, 10.67], [2.138, 13.91, 10.674], [4.523, 5.232, 11.701], [3.7, 11.096, 11.678], [2.823, 17.01, 11.719], [2.247, 2.621, 12.134], [1.436, 8.506, 12.134], [0.593, 14.389, 12.137], [0.372, 4.549, 12.371], [-0.442, 10.447, 12.364], [-1.321, 16.305, 12.357], [4.408, 1.035, 12.357], [3.605, 6.911, 12.39], [2.793, 12.777, 12.379], [0.128, 2.415, 12.595], [-0.674, 8.293, 12.6], [-1.52, 14.18, 12.602], [2.332, 0.491, 12.589], [1.521, 6.381, 12.608], [0.707, 12.266, 12.611], [3.137, 3.652, 13.683], [2.366, 9.522, 13.673], [1.438, 15.441, 13.684], [0.648, 0.808, 13.867], [-0.115, 6.716, 13.917], [-0.896, 12.631, 13.952], [4.904, 2.929, 14.35], [4.148, 8.813, 14.382], [3.202, 14.678, 14.342], [2.198, 5.31, 14.36], [1.424, 11.163, 14.341], [0.432, 17.083, 14.353], [0.105, 4.691, 14.468], [-0.664, 10.561, 14.448], [-1.668, 16.472, 14.447], [4.564, 0.773, 14.436], [3.813, 6.67, 14.486], [3.06, 12.526, 14.452], [2.664, 17.28, 16.837], [2.441, 20.299, 16.732], [2.406, 23.243, 16.878], [2.344, 26.212, 16.733], [2.282, 29.174, 16.938], [2.894, 32.026, 16.495], [5.654, 17.331, 16.758], [5.43, 20.266, 16.478], [5.397, 23.185, 16.738], [-0.721, 26.078, 16.492], [-0.671, 29.044, 16.761], [-0.174, 32.005, 16.687], [0.951, 15.821, 18.718], [0.981, 18.84, 18.704], [0.905, 21.72, 18.742], [0.904, 24.719, 18.705], [0.895, 27.596, 18.746], [1.04, 30.632, 18.804], [3.984, 15.799, 18.69], [3.99, 18.841, 18.697], [3.938, 21.718, 18.702], [3.946, 24.705, 18.726], [3.919, 27.584, 18.707], [4.056, 30.6, 18.726], [2.303, 17.33, 20.753], [2.376, 20.273, 20.753], [2.449, 23.216, 20.753], [2.522, 26.159, 20.753], [2.594, 29.102, 20.753], [2.667, 32.045, 20.753], [5.276, 17.33, 20.753], [5.349, 20.273, 20.753], [5.422, 23.216, 20.753], [-0.452, 26.159, 20.753], [-0.379, 29.102, 20.753], [-0.306, 32.045, 20.753], [0.78, 15.858, 22.791], [0.853, 18.802, 22.791], [0.926, 21.745, 22.791], [0.998, 24.688, 22.791], [1.071, 27.631, 22.791], [1.144, 30.574, 22.791], [3.753, 15.858, 22.791], [3.826, 18.802, 22.791], [3.899, 21.745, 22.791], [3.972, 24.688, 22.791], [4.044, 27.631, 22.791], [4.117, 30.574, 22.791]]}, "structure_relaxed_by_DFT": {"cell_angstrom": [[5.946, 0.0, 0.0], [-2.537, 17.658, 0.0], [0.0, 0.0, 28.291]], "elements": ["Ta", "Ta", "Ta", "N", "N", "N", "N", "N", "N", "N", "N", "N", "Ta", "Ta", "Ta", "Ta", "Ta", "Ta", "Ta", "Ta", "Ta", "N", "N", "N", "N", "N", "N", "N", "N", "N", "Ta", "Ta", "Ta", "Ta", "Ta", "Ta", "Ta", "Ta", "Ta", "N", "N", "N", "N", "N", "N", "N", "N", "N", "Ta", "Ta", "Ta", "Ta", "Ta", "Ta", "Ta", "Ta", "Ta", "N", "N", "N", "N", "N", "N", "N", "N", "N", "Ta", "Ta", "Ta", "Ta", "Ta", "Ta", "Ta", "Ta", "Ta", "N", "N", "N", "N", "N", "N", "N", "N", "N", "Ta", "Ta", "Ta", "Ta", "Ta", "Ta", "Ag", "Ag", "Ag", "Ag", "Ag", "Ag", "Ag", "Ag", "Ag", "Ag", "Ag", "Ag", "Ag", "Ag", "Ag", "Ag", "Ag", "Ag", "Ag", "Ag", "Ag", "Ag", "Ag", "Ag", "Ag", "Ag", "Ag", "Ag", "Ag", "Ag", "Ag", "Ag", "Ag", "Ag", "Ag", "Ag", "Ag", "Ag", "Ag", "Ag", "Ag", "Ag", "Ag", "Ag", "Ag", "Ag", "Ag", "Ag"], "positions_angstrom": [[4.178, 4.462, 6.257], [3.333, 10.348, 6.257], [2.487, 16.235, 6.257], [1.261, 1.68, 6.33], [0.416, 7.566, 6.33], [-0.43, 13.452, 6.33], [4.218, 2.735, 5.5], [3.372, 8.621, 5.5], [2.526, 14.507, 5.5], [3.668, 0.062, 6.574], [2.823, 5.948, 6.574], [1.977, 11.834, 6.574], [5.208, 1.657, 6.729], [4.363, 7.543, 6.729], [3.517, 13.429, 6.729], [0.792, 5.702, 6.825], [-0.053, 11.588, 6.825], [-0.899, 17.474, 6.825], [2.24, 2.652, 7.735], [1.394, 8.538, 7.735], [0.549, 14.424, 7.735], [5.058, 5.81, 8.11], [4.213, 11.696, 8.11], [3.367, 17.582, 8.11], [4.017, 1.968, 8.535], [3.172, 7.854, 8.535], [2.326, 13.741, 8.535], [1.384, 4.321, 8.486], [0.539, 10.207, 8.486], [-0.307, 16.093, 8.486], [5.268, 3.783, 8.735], [4.422, 9.669, 8.735], [3.577, 15.555, 8.735], [3.004, 5.746, 8.731], [2.158, 11.632, 8.731], [1.313, 17.519, 8.731], [0.846, 0.976, 9.685], [0.0, 6.862, 9.685], [-0.846, 12.748, 9.685], [3.647, 4.22, 10.116], [2.807, 10.099, 10.111], [1.956, 15.986, 10.114], [2.609, 0.346, 10.447], [1.768, 6.235, 10.456], [0.928, 12.121, 10.452], [-0.024, 2.622, 10.466], [-0.86, 8.509, 10.466], [-1.706, 14.392, 10.468], [1.57, 4.082, 10.664], [0.737, 9.964, 10.656], [-0.116, 15.853, 10.661], [3.804, 2.134, 10.663], [2.975, 8.013, 10.669], [2.131, 13.902, 10.667], [4.534, 5.233, 11.65], [3.71, 11.11, 11.634], [2.831, 17.005, 11.643], [2.239, 2.596, 12.108], [1.422, 8.48, 12.108], [0.572, 14.368, 12.113], [0.373, 4.566, 12.369], [-0.445, 10.458, 12.352], [-1.328, 16.334, 12.358], [4.446, 1.023, 12.349], [3.629, 6.908, 12.376], [2.811, 12.784, 12.363], [0.134, 2.423, 12.598], [-0.679, 8.304, 12.598], [-1.527, 14.198, 12.6], [2.35, 0.489, 12.591], [1.537, 6.379, 12.606], [0.728, 12.265, 12.6], [3.147, 3.652, 13.627], [2.36, 9.525, 13.621], [1.446, 15.442, 13.634], [0.698, 0.858, 13.901], [-0.093, 6.738, 13.909], [-0.882, 12.647, 13.919], [4.938, 2.975, 14.293], [4.167, 8.859, 14.309], [3.238, 14.729, 14.277], [2.24, 5.342, 14.299], [1.446, 11.204, 14.289], [0.489, 17.116, 14.283], [0.15, 4.731, 14.474], [-0.624, 10.602, 14.445], [-1.629, 16.518, 14.458], [4.614, 0.816, 14.439], [3.837, 6.718, 14.485], [3.07, 12.568, 14.46], [2.567, 17.26, 16.819], [2.384, 20.321, 16.669], [2.389, 23.25, 16.85], [2.4, 26.219, 16.661], [2.273, 29.188, 16.898], [2.853, 32.093, 16.42], [5.566, 17.361, 16.775], [5.368, 20.251, 16.312], [5.396, 23.177, 16.679], [-0.655, 26.063, 16.419], [-0.673, 29.03, 16.711], [-0.256, 31.993, 16.625], [0.88, 15.819, 18.666], [0.943, 18.868, 18.624], [0.876, 21.722, 18.667], [0.901, 24.736, 18.618], [0.902, 27.589, 18.661], [1.012, 30.643, 18.708], [3.92, 15.794, 18.619], [3.934, 18.86, 18.612], [3.927, 21.72, 18.609], [3.948, 24.712, 18.637], [3.924, 27.588, 18.629], [4.031, 30.61, 18.626], [2.284, 17.336, 20.617], [2.357, 20.28, 20.617], [2.43, 23.222, 20.617], [2.502, 26.166, 20.617], [2.575, 29.108, 20.617], [2.648, 32.052, 20.617], [5.257, 17.336, 20.617], [5.33, 20.28, 20.617], [5.403, 23.222, 20.617], [-0.471, 26.166, 20.617], [-0.398, 29.108, 20.617], [-0.325, 32.052, 20.617], [0.761, 15.865, 22.655], [0.834, 18.808, 22.655], [0.906, 21.751, 22.655], [0.979, 24.694, 22.655], [1.052, 27.637, 22.655], [1.125, 30.58, 22.655], [3.734, 15.865, 22.655], [3.807, 18.808, 22.655], [3.88, 21.751, 22.655], [3.952, 24.694, 22.655], [4.025, 27.637, 22.655], [4.098, 30.58, 22.655]]}, "run_times": ["search of a film's placings with PET-MAD (138 atoms): 101 s on 16 vCPUs (AMD EPYC).", "r²SCAN+rVV10 relaxation of a slab, 5 runs (48 to 138 atoms): 144 to 1,345 s each on 16 vCPUs (AMD EPYC, Intel Xeon)."]}